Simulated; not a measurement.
{"formula": "La2CuAlS5", "space_group": "Cmc2_1", "property": "phonon spectrum", "method": {"name": "harmonic phonons by finite displacements in r²SCAN", "program": "The DFT code for the forces and phonopy 4.13 for the interpolation, with our own scripts for the force constants and sums", "known_error": "In our tests of r²SCAN on insulators without moments, the highest optical frequency at Γ, without any longitudinal shift, was typically 1.3% from the measured one (91 crystals) and the entropy at 298 K 1.2% (62), with nine in ten within about 6 and 4%, but one soft polar mode was 30% too low."}, "notes": ["The force constants are from frozen waves at 6 distinct wavevectors, on a superlattice that is at least 7 Å across.", "The LO–TO splitting is from Born charges and ε∞ found by perturbation theory with r²SCAN.", "The optical frequencies at Γ are without the shift of the longitudinal modes.", "On a superlattice under 10 Å across the displacements may be off by 5% or more, since it has few of the long waves on which they rest.", "The sums over the modes are given whether or not the crystal survives to each temperature, and leave out anharmonicity and thermal expansion.", "An instability between the calculated wavevectors could be missed, as could a weak one to a uniform strain.", "The Debye temperature is that of a Debye spectrum with the same mean frequency, and can lie far from the usual one, which rests on the sound waves.", "The dispersion's lines are in the reciprocal axes of the conventional cell, and run from Γ up to the wave that doubles the primitive cell. A point with * is interpolated, which is least sure for the lowest branches, and can make a real mode imaginary. At ζ = 0 the longitudinal modes have their shift for that direction. On a superlattice under 10 Å across, a low mode with * can be off by half or more, as one was in our test of HfVGe.", "Wavevectors q are in the reciprocal axes of the conventional cell. After ≡ comes the shortest equivalent one.", "The remaining notes are on the crystal's structure and ground state.", "r²SCAN puts Cu's and Ag's filled d levels too high, so such a compound's gap is typically 0.6 to 1.1 eV too narrow, and can close."], "values": {"has_imaginary_modes": false, "highest_frequency_cm-1": 443, "optical_frequencies_at_gamma_cm-1": [49, 52, 60, 67, 74, 80, 91, 91, 101, 102, 103, 109, 123, 129, 138, 140, 141, 142, 147, 157, 158, 165, 167, 175, 198, 203, 203, 208, 210, 217, 219, 221, 233, 239, 244, 259, 260, 274, 277, 288, 296, 315, 319, 327, 328, 342, 342, 369, 369, 419, 434], "highest_longitudinal_frequency_at_gamma_cm-1": 443, "frequencies_at_zone_boundary_cm-1": {"q = (1, 0, 0) ≡ (0, 1, 0)": [32, 38, 51, 54, 56, 57, 75, 82, 82, 83, 89, 89, 100, 105, 112, 118, 129, 133, 134, 143, 144, 147, 151, 155, 164, 171, 188, 201, 202, 204, 205, 209, 219, 220, 221, 236, 238, 245, 264, 272, 274, 284, 295, 313, 316, 327, 328, 330, 340, 344, 369, 370, 428, 430], "q = (0, 0, 1/2)": [35, 35, 45, 45, 55, 55, 76, 76, 85, 85, 93, 93, 103, 103, 113, 113, 121, 121, 145, 145, 147, 147, 160, 160, 165, 165, 199, 199, 203, 203, 215, 215, 220, 220, 229, 229, 238, 238, 265, 265, 286, 286, 292, 292, 322, 322, 328, 328, 347, 347, 369, 369, 435, 435], "q = (1, 0, 1/2) ≡ (0, 1, 1/2)": [36, 36, 63, 63, 67, 67, 71, 71, 81, 81, 92, 92, 104, 104, 107, 107, 125, 125, 139, 139, 144, 144, 158, 158, 167, 167, 197, 197, 203, 203, 204, 204, 220, 220, 230, 230, 257, 257, 260, 260, 284, 284, 291, 291, 321, 321, 328, 328, 344, 344, 369, 369, 430, 430], "q = (1/2, 1/2, 0)": [61, 62, 72, 79, 87, 88, 88, 92, 96, 96, 110, 111, 121, 125, 128, 133, 149, 150, 161, 167, 168, 171, 175, 176, 184, 188, 191, 201, 210, 210, 216, 220, 229, 231, 235, 239, 252, 257, 269, 273, 277, 285, 290, 293, 321, 327, 332, 332, 349, 350, 368, 368, 388, 389], "q = (1/2, 1/2, 1/2)": [62, 62, 75, 75, 88, 88, 91, 91, 96, 96, 110, 110, 123, 123, 139, 139, 146, 146, 161, 161, 168, 168, 176, 176, 191, 191, 198, 198, 207, 207, 216, 216, 230, 230, 235, 235, 260, 260, 268, 268, 281, 281, 291, 291, 324, 324, 332, 332, 350, 350, 368, 368, 389, 389]}, "dispersion_cm-1": {"(ζ, 0, 0)": {"ζ = 0": [0, 0, 0, 49, 52, 60, 67, 74, 80, 91, 91, 101, 103, 104, 109, 123, 129, 138, 140, 141, 145, 147, 157, 158, 167, 167, 175, 198, 203, 208, 209, 210, 217, 219, 233, 239, 244, 259, 260, 264, 273, 277, 288, 296, 315, 319, 327, 337, 342, 342, 369, 398, 419, 434], "ζ = 1/2*": [61, 62, 72, 78, 87, 88, 88, 92, 95, 96, 110, 111, 121, 126, 127, 133, 147, 153, 158, 167, 169, 172, 175, 176, 185, 188, 190, 202, 207, 213, 215, 220, 230, 231, 236, 239, 251, 259, 268, 272, 277, 285, 290, 293, 321, 327, 331, 332, 349, 351, 368, 368, 388, 389], "ζ = 1": [32, 38, 51, 54, 56, 57, 75, 82, 82, 83, 89, 89, 100, 105, 112, 118, 129, 133, 134, 143, 144, 147, 151, 155, 164, 171, 188, 201, 202, 204, 205, 209, 219, 220, 221, 236, 238, 245, 264, 272, 274, 284, 295, 313, 316, 327, 328, 330, 340, 344, 369, 370, 428, 430]}, "(0, ζ, 0)": {"ζ = 0": [0, 0, 0, 49, 53, 60, 67, 74, 80, 91, 91, 101, 102, 109, 109, 129, 134, 139, 140, 141, 142, 147, 158, 165, 166, 167, 175, 198, 203, 203, 208, 210, 217, 219, 221, 238, 239, 248, 259, 260, 277, 288, 295, 310, 315, 327, 328, 329, 342, 348, 369, 369, 419, 443], "ζ = 1/2*": [24, 30, 37, 44, 57, 61, 69, 74, 79, 87, 92, 100, 103, 104, 108, 124, 134, 137, 138, 142, 142, 146, 155, 158, 164, 169, 185, 199, 203, 203, 205, 210, 219, 219, 221, 236, 240, 246, 261, 267, 275, 286, 295, 310, 317, 327, 328, 330, 341, 346, 369, 369, 422, 438], "ζ = 1": [32, 38, 51, 54, 56, 57, 75, 82, 82, 83, 89, 89, 100, 105, 112, 118, 129, 133, 134, 143, 144, 147, 151, 155, 164, 171, 188, 201, 202, 204, 205, 209, 219, 220, 221, 236, 238, 245, 264, 272, 274, 284, 295, 313, 316, 327, 328, 330, 340, 344, 369, 370, 428, 430]}, "(0, 0, ζ)": {"ζ = 0": [0, 0, 0, 49, 52, 64, 67, 74, 80, 91, 91, 101, 102, 103, 111, 123, 134, 138, 141, 142, 147, 149, 157, 158, 165, 167, 180, 198, 203, 203, 210, 217, 219, 221, 233, 236, 240, 244, 259, 270, 273, 288, 294, 296, 319, 325, 327, 328, 342, 352, 369, 369, 434, 436], "ζ = 1/4*": [19, 24, 36, 47, 54, 60, 64, 77, 82, 89, 92, 101, 102, 103, 112, 119, 127, 127, 143, 143, 147, 152, 155, 160, 165, 166, 188, 200, 203, 203, 210, 219, 220, 221, 230, 234, 239, 240, 260, 269, 279, 288, 293, 295, 320, 324, 327, 328, 344, 351, 369, 369, 434, 436], "ζ = 1/2": [35, 35, 45, 45, 55, 55, 76, 76, 85, 85, 93, 93, 103, 103, 113, 113, 121, 121, 145, 145, 147, 147, 160, 160, 165, 165, 199, 199, 203, 203, 215, 215, 220, 220, 229, 229, 238, 238, 265, 265, 286, 286, 292, 292, 322, 322, 328, 328, 347, 347, 369, 369, 435, 435]}}, "density_of_states": {"bin_width_cm-1": 25, "percent_of_modes": [0, 2, 7, 10, 9, 7, 10, 6, 10, 7, 6, 7, 4, 7, 2, 4, 2, 1]}, "mean_frequency_cm-1": 202, "mean_frequency_by_element_cm-1": {"La": 111, "Cu": 128, "Al": 281, "S": 236}, "debye_temperature_of_the_mean_frequency_K": 387, "widest_gap_cm-1": 16, "branch_groups": [{"branches": 50, "range_cm-1": [0, 352], "kinetic_energy_percent": {"S": 57, "La": 24, "Cu": 12}}, {"branches": 4, "range_cm-1": [368, 443], "kinetic_energy_percent": {"Al": 59, "S": 40}}], "zero_point_energy_meV_per_atom": 37.5, "vibrational_free_energy_meV_per_atom": {"50 K": 37, "100 K": 34, "200 K": 17, "298 K": -10, "600 K": -133, "1000 K": -356}, "vibrational_entropy_J_per_K_mol_atoms": {"50 K": 3.0, "100 K": 9.7, "200 K": 21.7, "298 K": 30.4, "600 K": 47.0, "1000 K": 59.5}, "isochoric_heat_capacity_J_per_K_mol_atoms": {"50 K": 6.0, "100 K": 13.6, "200 K": 20.5, "298 K": 22.7, "600 K": 24.4, "1000 K": 24.7}, "isochoric_specific_heat_at_298_K_J_per_g_K": 0.387, "mean_on_site_force_constant_N_per_m": {"La": 121, "Cu": 87, "Al": 143, "S": 117}, "rms_displacement_along_one_axis_at_298_K_Å": {"La": 0.086, "Cu": 0.131, "Al": 0.089, "S": 0.09}, "rms_displacement_along_one_axis_at_0_K_Å": {"La": 0.036, "Cu": 0.054, "Al": 0.052, "S": 0.051}, "rms_displacement_by_axis_at_298_K_Å": {"La": {"a": 0.072, "b": 0.1, "c": 0.086}, "Cu": {"a": 0.097, "b": 0.107, "c": 0.175}, "Al": {"a": 0.08, "b": 0.097, "c": 0.088}, "S": {"a": 0.086, "b": 0.093, "c": 0.091}}}, "structure": {"cell": {"a": 3.991, "b": 17.136, "c": 11.165}, "sites": [["La", "4a", 0, 0.1146, 0], ["La", "4a", 0, 0.12, 0.3807], ["Cu", "4a", 0, 0.2436, 0.5925], ["Al", "4a", 0, 0.4058, 0.2127], ["S", "4a", 0, 0.0414, 0.6376], ["S", "4a", 0, 0.3057, 0.3497], ["S", "4a", 0, 0.3107, 0.0467], ["S", "4a", 0, 0.3573, 0.6876], ["S", "4a", 0, 0.4915, 0.3892]], "relaxed_in": "r²SCAN", "starting_structure": "a calculated one from the Alexandria database"}, "ground_state": {"method": "r²SCAN", "program": "dft", "energy_above_hull_meV_per_atom": 41, "magnetic_order": "none"}, "notes_on_the_results": {"notes": ["The zone's boundary is listed only where a wave doubles the cell. The softest mode there has 48% of its kinetic energy on La and 43% on Cu. Cu moves furthest."]}, "run_times": {"this_property": ["r²SCAN single point (18 atoms, 80 k-points): 43 s on 4 vCPUs (AMD EPYC).", "r²SCAN single point, 144 runs: from 15 s (18 atoms, 80 k-points) to 47 s (36 atoms, 40 k-points) on 16 vCPUs (AMD EPYC), summing to 75 min.", "r²SCAN DFPT permittivity and Born charges with their ground state (18 atoms, 40 k-points, further k-points of its own for the field's response): 57 s on 16 vCPUs (AMD EPYC).", "phonopy, phonon spectrum and thermal properties from given force constants (18 atoms): 5 s on 4 vCPUs (AMD EPYC).", "phonopy, phonon density of states from given force constants (18 atoms): 4 s on 4 vCPUs (AMD EPYC).", "phonopy, phonon dispersion from given force constants (18 atoms): 2 s on 4 vCPUs (AMD EPYC).", "Together these used 20 vCPU-hours."]}}